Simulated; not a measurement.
{"formula": "Ni3P", "space_group": "I-4", "property": "phonon spectrum", "method": {"name": "harmonic phonons by finite displacements in r²SCAN", "program": "The DFT code for the forces and phonopy 4.13 for the interpolation, with our own scripts for the force constants and sums", "known_error": "In our tests on crystals that r²SCAN makes metals without moments, the entropy at 298 K was typically 2% from the measured one and at worst 13% too low (13 crystals), the highest optical frequency at Γ, without any longitudinal shift, typically 4% and at worst 14% (14), and the zone's boundary wasn't tested."}, "notes": ["The force constants are from frozen waves at 8 distinct wavevectors, on a superlattice that is at least 17 Å across.", "The k-mesh stands for a supercell 44 Å across, and not the 48 or more that we aim at in a metal, to keep within our limits on one calculation's memory and time.", "The electrons are smeared by 0.15 eV, which weakens any anomaly that comes from the Fermi surface.", "The sums over the modes are given whether or not the crystal survives to each temperature, and leave out anharmonicity, thermal expansion and the electrons' part.", "The k-points can move a metal's low modes far: in our tests a denser mesh raised one by half in one metal, and made a large imaginary one real in another.", "An instability that the Fermi surface causes between the calculated wavevectors could be missed, as could a weak one to a uniform strain.", "The Debye temperature is that of a Debye spectrum with the same mean frequency, and can lie far from the usual one, which rests on the sound waves.", "The dispersion's lines are in the reciprocal axes of the conventional cell, and run from Γ up to the wave that doubles the primitive cell. A point with * is interpolated, which is least sure for the lowest branches, and can make a real mode imaginary.", "Wavevectors q are in the reciprocal axes of the conventional cell. After ≡ comes the shortest equivalent one."], "structure": {"cell": {"a": 8.866, "c": 4.328}, "sites": [["Ni", "8g", 0.0327, 0.1344, 0.2264], ["Ni", "8g", 0.0768, 0.6118, 0.0084], ["Ni", "8g", 0.1675, 0.7204, 0.4953], ["P", "8g", 0.0487, 0.2149, 0.7309]], "relaxed_in": "r²SCAN", "starting_structure": "a measured one from the Crystallography Open Database"}, "values": {"has_imaginary_modes": false, "highest_frequency_cm-1": 428, "optical_frequencies_at_gamma_cm-1": [99, 109, 109, 124, 124, 132, 143, 143, 147, 149, 157, 165, 166, 166, 172, 176, 190, 190, 195, 201, 201, 215, 220, 226, 233, 233, 237, 237, 240, 268, 268, 269, 271, 326, 337, 337, 348, 363, 370, 370, 386, 403, 403, 404, 423], "frequencies_at_zone_boundary_cm-1": {"q = (1/2, 1/2, 0)": [55, 64, 76, 76, 126, 126, 128, 128, 139, 143, 143, 151, 154, 156, 157, 163, 169, 174, 175, 180, 180, 195, 196, 204, 213, 216, 225, 226, 236, 237, 244, 248, 249, 261, 269, 275, 332, 336, 341, 346, 368, 370, 372, 384, 401, 403, 407, 426], "q = (1/2, 0, 1/2)": [84, 93, 106, 108, 112, 118, 129, 132, 135, 141, 144, 147, 155, 156, 161, 168, 171, 174, 182, 185, 195, 198, 202, 206, 211, 213, 218, 223, 230, 242, 243, 245, 248, 260, 265, 275, 336, 338, 342, 344, 374, 380, 382, 392, 407, 407, 409, 424], "q = (0, 0, 1) ≡ (1, 0, 0)": [89, 89, 93, 106, 112, 113, 113, 116, 141, 141, 146, 146, 154, 164, 166, 166, 166, 176, 181, 181, 181, 185, 208, 210, 210, 223, 228, 228, 229, 230, 235, 235, 239, 255, 262, 279, 337, 341, 341, 341, 369, 370, 370, 385, 401, 406, 406, 428]}, "dispersion_cm-1": {"(ζ, 0, 0)": {"ζ = 0": [0, 0, 0, 99, 109, 109, 124, 124, 132, 143, 143, 147, 149, 157, 165, 166, 166, 172, 177, 190, 190, 195, 201, 201, 215, 220, 226, 233, 233, 237, 237, 240, 268, 268, 269, 271, 326, 337, 337, 348, 363, 370, 370, 386, 403, 403, 404, 423], "ζ = 1/2*": [53, 58, 94, 98, 107, 109, 118, 132, 136, 140, 142, 149, 151, 157, 160, 165, 170, 175, 176, 184, 186, 190, 202, 205, 214, 220, 226, 228, 230, 236, 238, 243, 255, 260, 268, 275, 332, 338, 340, 346, 366, 370, 372, 384, 401, 404, 406, 426], "ζ = 1": [89, 89, 93, 106, 112, 113, 113, 116, 141, 141, 146, 146, 154, 164, 166, 166, 166, 176, 181, 181, 181, 185, 208, 210, 210, 223, 228, 228, 229, 230, 235, 235, 239, 255, 262, 279, 337, 341, 341, 341, 369, 370, 370, 385, 401, 406, 406, 428]}, "(ζ, ζ, 0)": {"ζ = 0": [0, 0, 0, 99, 109, 109, 124, 124, 132, 143, 143, 147, 149, 157, 165, 166, 166, 172, 177, 190, 190, 195, 201, 201, 215, 220, 226, 233, 233, 237, 237, 240, 268, 268, 269, 271, 326, 337, 337, 348, 363, 370, 370, 386, 403, 403, 404, 423], "ζ = 1/4*": [31, 38, 80, 88, 103, 117, 121, 127, 140, 141, 142, 150, 153, 156, 159, 163, 169, 176, 177, 184, 188, 195, 198, 203, 216, 220, 222, 230, 232, 236, 241, 244, 260, 265, 267, 275, 329, 337, 339, 347, 365, 370, 371, 385, 402, 403, 406, 425], "ζ = 1/2": [55, 64, 76, 76, 126, 126, 128, 128, 139, 143, 143, 151, 154, 156, 157, 163, 169, 174, 175, 180, 180, 195, 196, 204, 213, 216, 225, 226, 236, 237, 244, 248, 249, 261, 269, 275, 332, 336, 341, 346, 368, 370, 372, 384, 401, 403, 407, 426]}, "(0, 0, ζ)": {"ζ = 0": [0, 0, 0, 99, 109, 109, 124, 124, 132, 143, 143, 147, 149, 157, 165, 166, 166, 172, 177, 190, 190, 195, 201, 201, 215, 220, 226, 233, 233, 237, 237, 240, 268, 268, 269, 271, 326, 337, 337, 348, 363, 370, 370, 386, 403, 403, 404, 423], "ζ = 1/2*": [89, 89, 106, 112, 112, 115, 125, 134, 134, 137, 149, 150, 150, 159, 164, 164, 171, 174, 181, 181, 188, 199, 207, 207, 208, 216, 221, 224, 224, 238, 242, 250, 256, 261, 261, 270, 338, 338, 340, 344, 375, 380, 380, 390, 408, 408, 408, 424], "ζ = 1": [89, 89, 93, 106, 112, 113, 113, 116, 141, 141, 146, 146, 154, 164, 166, 166, 166, 176, 181, 181, 181, 185, 208, 210, 210, 223, 228, 228, 229, 230, 235, 235, 239, 255, 262, 279, 337, 341, 341, 341, 369, 370, 370, 385, 401, 406, 406, 428]}}, "density_of_states": {"bin_width_cm-1": 25, "percent_of_modes": [0, 0, 2, 4, 7, 11, 13, 10, 10, 11, 7, 1, 0, 8, 4, 5, 8, 1]}, "mean_frequency_cm-1": 228, "mean_frequency_by_element_cm-1": {"Ni": 191, "P": 336}, "debye_temperature_of_the_mean_frequency_K": 437, "widest_gap_cm-1": 47, "branch_groups": [{"branches": 36, "range_cm-1": [0, 279], "kinetic_energy_percent": {"Ni": 93}}, {"branches": 4, "range_cm-1": [326, 349], "kinetic_energy_percent": {"P": 76, "Ni": 24}}, {"branches": 4, "range_cm-1": [363, 392], "kinetic_energy_percent": {"P": 80, "Ni": 20}}, {"branches": 3, "range_cm-1": [401, 414], "kinetic_energy_percent": {"P": 83, "Ni": 17}}, {"branches": 1, "range_cm-1": [422, 428], "kinetic_energy_percent": {"P": 88, "Ni": 12}}], "zero_point_energy_meV_per_atom": 42.3, "vibrational_free_energy_meV_per_atom": {"50 K": 42, "100 K": 40, "200 K": 27, "298 K": 4, "600 K": -107, "1000 K": -314}, "vibrational_entropy_J_per_K_mol_atoms": {"50 K": 1.5, "100 K": 6.9, "200 K": 18.1, "298 K": 26.6, "600 K": 43.0, "1000 K": 55.5}, "isochoric_heat_capacity_J_per_K_mol_atoms": {"50 K": 4.1, "100 K": 12.0, "200 K": 19.7, "298 K": 22.3, "600 K": 24.2, "1000 K": 24.7}, "isochoric_specific_heat_at_298_K_J_per_g_K": 0.43, "mean_on_site_force_constant_N_per_m": {"Ni": 144, "P": 221}, "rms_displacement_along_one_axis_at_298_K_Å": {"Ni": 0.077, "P": 0.069}, "rms_displacement_along_one_axis_at_0_K_Å": {"Ni": 0.042, "P": 0.044}, "rms_displacement_by_axis_at_298_K_Å": {"Ni": {"c": 0.076, "perpendicular to c": 0.078}, "P": {"c": 0.069, "perpendicular to c": 0.069}}}, "measured": ["Measured: heat capacity 87.79 J/(mol K) (298 K).", "Measured: heat capacity 87.79 J/(mol K), or 21.95 J/(K·mol of atoms) (298 K).", "Measured: standard entropy 106.3 J/(mol K) (298 K).", "Measured: standard entropy 26.57 J/(K·mol of atoms) (298 K)."], "ground_state": {"method": "r²SCAN", "program": "dft", "energy_above_hull_meV_per_atom": 0, "magnetic_order": "none"}, "notes_on_the_results": {"notes": ["The zone's boundary is listed only where a wave doubles the cell. The softest mode there has 84% of its kinetic energy on Ni and 16% on P, and moves the atoms mostly perpendicular to c. Ni moves furthest."]}, "run_times": {"this_property": ["r²SCAN single point (16 atoms, 384 k-points): 49 s on 4 vCPUs (AMD EPYC).", "r²SCAN single point, 220 runs: from 39 s (16 atoms, 384 k-points) to 16 min (96 atoms, 64 k-points) on 16 vCPUs, summing to 18 h.", "phonopy, phonon spectrum and thermal properties from given force constants (16 atoms): 4 s on 4 vCPUs (Intel Xeon).", "phonopy, phonon density of states from given force constants (16 atoms): 3 s on 4 vCPUs (Intel Xeon).", "phonopy, phonon dispersion from given force constants (16 atoms): 1 s on 4 vCPUs (Intel Xeon).", "Together these used 287 vCPU-hours."]}}